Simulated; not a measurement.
{"formula": "Co2PdPt6", "space_group": "C2/m", "property": "plasma frequency and Fermi velocity", "method": {"name": "r²SCAN", "program": "The DFT code and BoltzTraP2 26.3.1", "known_error": "In our tests on 28 metals, its plasma frequencies missed the measured ones by 13% in the median and were mostly too high, most of all in the magnets Fe and FeSn, at 1.7 and 2.6 times the measured."}, "notes": ["BoltzTraP2 interpolated the bands from 9419 irreducible k-points. The sums over the Fermi surface are at 300 K, without spin–orbit coupling. The plasma frequency is Drude's, unscreened. All electrons are taken to have one mean free path λ, which isn't calculated. Correlations that make electrons heavier are left out.", "These are the figures of the magnetic order that is given, and can change much with that order.", "The remaining notes are on the crystal's structure and ground state.", "r²SCAN puts the magnetic metals Cr, Fe and Co too low in energy beside many of their compounds, so one that has been made can seem unstable, most of all where that element is among its competing phases.", "r²SCAN can give a metal moments that are too large, or that the real one lacks, and can choose the wrong order."], "values": {"plasma_frequency_eV": 4.19, "rms_fermi_velocity_1e5_m_per_s": 3.31, "resistivity_times_mean_free_path_1e-16_ohm_m2": 10.8, "lowest_plasma_frequency_eV": 4.02, "highest_plasma_frequency_eV": 4.39, "resistivity_times_mean_free_path_along_best_axis_1e-16_ohm_m2": 9.66, "resistivity_times_mean_free_path_along_worst_axis_1e-16_ohm_m2": 12.5, "spin_polarisation_of_current_percent": 9}, "structure": {"cell": {"a": 8.659, "b": 3.874, "c": 8.214, "beta": 108.58}, "sites": [["Co", "4i", 0.332, 0, 0.778], ["Pd", "2a", 0, 0, 0], ["Pt", "4i", 0.0034, 0, 0.6716], ["Pt", "4i", 0.3297, 0, 0.4444], ["Pt", "4i", 0.3329, 0, 0.1083]], "relaxed_in": "r²SCAN", "starting_structure": "a calculated one from the Alexandria database"}, "ground_state": {"method": "r²SCAN", "program": "dft", "energy_above_hull_meV_per_atom": 39, "magnetic_order": "ferromagnetic"}, "notes_on_the_results": {"notes": ["The plasma frequency is 4.39 eV at 7° from [10−1], 4.16 along b and 4.02 at 4° from [101], with a root mean square of 4.19.", "The resistivity times λ is 9.66 × 10⁻¹⁶ Ω m² along b, 10.5 at 9° from [10−1] and 12.5 at 12° from [101], with a harmonic mean of 10.8.", "The mean plasma frequency is 3.10 eV for the majority spin and 2.82 eV for the minority spin, which add in squares. In these sums the two spins have 0.26 and 0.64 states per eV and atom, with root-mean-square velocities of 4.58 and 2.64 × 10⁵ m/s. With one relaxation time, the current's spin polarisation is 9%, in favour of the majority spin."]}, "run_times": {"this_property": ["r²SCAN single point with band energies, 40 runs (9 atoms, 675 k-points, spin-polarised): from 21 s (bands at 437 k-points) to 55 s (bands at 320 k-points) on 16 vCPUs (AMD EPYC), summing to 24 min.", "BoltzTraP2, band interpolation and Boltzmann transport, 3 runs (9 atoms, 18 bands): from 14 s (164 irreducible k-points) to 25 s (1,214 irreducible k-points) on 4 vCPUs (AMD EPYC), summing to 56 s.", "BoltzTraP2, band interpolation and Boltzmann transport, 2 runs (9 atoms, 18 bands): 63 s (3,494 irreducible k-points) and 4.6 min (9,419 irreducible k-points) on 32 vCPUs (AMD EPYC).", "Together these used 9.5 vCPU-hours."]}}